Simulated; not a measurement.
{"formula": "NbBr5", "space_group": "P-1", "property": "relaxed structure and ground state", "method": {"name": "r²SCAN-L", "program": "VASP 6.6.1", "in_general": "The crystal is relaxed with density functional theory in VASP, a plane-wave PAW code, using r²SCAN-L, a meta-GGA functional that takes the density's Laplacian in place of the orbitals' kinetic energy, with spin. DFT starts from a learned potential's guess (PET-MAD or PET-OMat) where that lies near the starting structure, and from the starting structure too where the guess goes far. A few collinear magnetic orders are tried wherever a moment survives, and the relaxation keeps the starting symmetry unless such an order lowers it. All this is at 0 K, for perfectly ordered crystals, without zero-point energy, spin–orbit coupling, a Hubbard U or long-range dispersion forces. VASP gives the energies, forces and stresses, and our own optimiser moves the atoms and the cell, with the stress corrected for the finite cutoff. With moments it converges badly in VASP at these settings. In our tests on 16 small magnets a tenth of its runs failed, and only four crystals had a result after four or more hours on 16 CPUs. Four elements that it doesn't take here converged in it to energies that seem too low by over 0.1 eV per atom, and a compound could do the same.", "caveats": ["In our tests this functional took one or more elements, which it isn't run on, to energies that seem too low by over 0.1 eV per atom. A compound could do the same."]}, "values": {"volume_Å3_per_atom": 32.97, "density_g_per_cm3": 4.13, "formation_energy_eV_per_atom": -0.998, "band_gap_eV": 1.68, "least_direct_gap_eV": 1.73, "magnetic_order": "none"}, "structure": {"cell": {"a": 6.681, "b": 7.258, "c": 9.808, "alpha": 109.21, "beta": 90.91, "gamma": 116.21}, "sites": [["Nb", "2i", 0.1056, 0.2201, 0.2214], ["Br", "2i", 0.0747, 0.8165, 0.5688], ["Br", "2i", 0.1199, 0.6227, 0.852], ["Br", "2i", 0.2393, 0.1821, 0.956], ["Br", "2i", 0.3045, 0.0105, 0.2472], ["Br", "2i", 0.4451, 0.5768, 0.3302]], "relaxed_in": "r²SCAN-L", "starting_structure": "a measured one from the Crystallography Open Database", "before_relaxation": {"space_group": "P-1", "cell": {"a": 6.461, "b": 7.031, "c": 9.584, "alpha": 108.84, "beta": 90.89, "gamma": 116.16}, "sites": [["Nb", "2i", 0.1066, 0.2225, 0.2237], ["Br", "2i", 0.0778, 0.815, 0.5637], ["Br", "2i", 0.1233, 0.6183, 0.8526], ["Br", "2i", 0.2479, 0.1873, 0.9552], ["Br", "2i", 0.3074, 0.0057, 0.2482], ["Br", "2i", 0.4542, 0.5844, 0.3336]]}}, "measured": ["Measured at 215 K: a = 6.461 Å, b = 7.031 Å, c = 9.584 Å, α = 108.84°, β = 90.89° and γ = 116.16° (Tragl and Meyer, Zeitschrift für Kristallographie - New Crystal Structures 222, 161, 2007; COD 8102968). The relaxed volume is 8.9% larger. In the measured cell, the relaxed fractional coordinates put every atom within 0.06 Å of its measured place."], "notes_on_the_results": {"notes": ["Relaxed NbBr₅: space group P-1, 12 atoms in the primitive cell, 32.97 Å³ per atom, 4.13 g/cm³", "Neighbours: Nb has 6 Br at 2.43 to 2.73 Å [NbBr₆ octahedron, uneven bonds, angles 79 to 103°]. Br1 has 1 Nb at 2.43 Å. Br2 has 1 Nb at 2.47 Å. Br3 has 2 Nb at 2.73 Å (101° apart). Br4 has 1 Nb at 2.48 Å. Br5 has 1 Nb at 2.43 Å.", "The strongest bonds, judged by their lengths, form separate Nb₂Br₁₀ groups, and the shortest contact between those is Br–Br at 3.82 Å.", "Formation energy: −0.998 eV per atom, from bcc Nb (space group Im-3m) and solid Br₂ (space group Cmce).", "Magnetism: no moments survive from a start with parallel spins.", "Band gap (r²SCAN-L): 1.68 eV, indirect, from a point near k = (0.17, −0.22, 0.13) to a point near k = (0.3, 0.19, −0.34). The least direct gap is 1.73 eV, at a point near k = (0.21, −0.26, 0.15). Here k is in the reciprocal axes of the conventional cell."]}, "run_times": {"this_calculation": ["VASP, r²SCAN-L single point (12 atoms, 18 k-points, spin-polarised, light settings): 3.3 min on 16 vCPUs (Intel Xeon).", "The learned potential PET-OMat, finite-difference Hessian to precondition DFT's relaxation, 2 runs (12 atoms): 11 to 12 s each on 4 vCPUs.", "VASP, r²SCAN-L relaxation, 2 runs (12 atoms, 3 steps): 4.3 min (18 k-points) and 8.1 min (60 k-points) on 16 vCPUs.", "VASP, r²SCAN-L single point with band energies (12 atoms, 24 k-points, bands at 160 k-points): 7.3 min on 16 vCPUs (AMD EPYC).", "Together these used 6.1 vCPU-hours."]}}